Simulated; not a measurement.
{"series": "CHCHCHCC* → CHCHCC* + CH*, on the clean faces of conductors", "what_changes": "the face", "about": "These values are gathered from the members' own records, and the series may have further members that aren't given here. A pair of members is compared in the methods that have both. The methods disagree on it if two put it in opposite orders, each by more than any stated margin, and it's otherwise too close to tell if one is within that margin. Signs are counted likewise. A percentage is null where the mean size is within the margin. Agreement between methods doesn't show that they're right.", "quantities": [{"quantity": "the reaction's energy, in eV", "methods_and_checks": ["Plane-wave PAW DFT. rev-vdW-DF2 made the structures and vibrations, from starts that learned potentials proposed, and r²SCAN+rVV10, optB88-vdW and RPBE are single points on those structures. optB88-vdW is close kin to rev-vdW-DF2, so their agreement shows little, and RPBE has no dispersion, so it binds large fragments too weakly. A star marks what is adsorbed. Each fragment is alone in its cell on a clean face, where a film that grows is crowded and rough. Energies are electronic, with no zero-point energy unless they say so. Against 9 binding energies of H, O and small molecules on Ru, Rh and Ir, derived from measurements, the mean absolute error was 0.33 eV (29% of the mean size) in rev-vdW-DF2, 0.49 (43%) in r²SCAN+rVV10, 0.33 (29%) in optB88-vdW and 0.29 (25%) in RPBE. In rev-vdW-DF2, all of them were too strong. RPBE's error is mostly that of NH₃ and two alkanes, which it binds too weakly or not at all. In rev-vdW-DF2, 7 differences between them of over 0.2 eV (0.61 on average) were 25% off, and 100% had the right sign. So rev-vdW-DF2 missed our pass mark (0.2 eV and 25%, with differences under 50% off and 85% right in sign). Trends between faces are barely tested. No measured case had a halogen, a precursor or a large ligand, or was on Mo or a compound."], "members": [{"member": "Al₃Ta(110)", "rev-vdW-DF2": 0.45, "r²SCAN+rVV10": 0.52, "optB88-vdW": 0.44, "RPBE": 0.56}, {"member": "Cu(111)", "rev-vdW-DF2": 1.36, "r²SCAN+rVV10": 1.16, "optB88-vdW": 1.42, "RPBE": 1.57}, {"member": "Ni₂Al₃(10-11)", "rev-vdW-DF2": -0.56, "r²SCAN+rVV10": -0.68, "optB88-vdW": -0.58, "RPBE": -0.55}], "agreement": {"margin": 0.05, "all methods but RPBE": {"on_each_member's_sign": {"agree": 3, "disagree": 0}, "on_each_pair's_order": {"agree": 3, "disagree": 0}}, "all methods": {"on_each_member's_sign": {"agree": 3, "disagree": 0}, "on_each_pair's_order": {"agree": 3, "disagree": 0}}, "r²SCAN+rVV10 against rev-vdW-DF2": {"on_each_member's_sign": {"agree": 3, "disagree": 0}, "on_each_pair's_order": {"agree": 3, "disagree": 0}, "mean_difference": -0.0833, "mean_absolute_difference_as_percent_of_the_mean_size": 16.5, "mean_absolute_difference_in_changes_between_members_as_percent_of_their_mean_size": 14.1}, "optB88-vdW against rev-vdW-DF2": {"on_each_member's_sign": {"agree": 3, "disagree": 0}, "on_each_pair's_order": {"agree": 3, "disagree": 0}, "mean_difference": 0.01, "mean_absolute_difference_as_percent_of_the_mean_size": 3.8, "mean_absolute_difference_in_changes_between_members_as_percent_of_their_mean_size": 4.2}, "RPBE against rev-vdW-DF2": {"on_each_member's_sign": {"agree": 3, "disagree": 0}, "on_each_pair's_order": {"agree": 3, "disagree": 0}, "mean_difference": 0.11, "mean_absolute_difference_as_percent_of_the_mean_size": 13.9, "mean_absolute_difference_in_changes_between_members_as_percent_of_their_mean_size": 10.4}}}, {"quantity": "the barrier, as the rise from the reactants to the highest of them, the top and the products, in eV", "methods_and_checks": ["Plane-wave PAW DFT. rev-vdW-DF2 made the structures and vibrations, from starts that learned potentials proposed, and r²SCAN+rVV10, optB88-vdW and RPBE are single points on those structures. optB88-vdW is close kin to rev-vdW-DF2, so their agreement shows little, and RPBE has no dispersion, so it binds large fragments too weakly. A star marks what is adsorbed. Each fragment is alone in its cell on a clean face, where a film that grows is crowded and rough. Energies are electronic, with no zero-point energy unless they say so. Against 15 barriers of small molecules on Ru, Rh, Ir and NiAl, derived from measurements (three are those of functionals that match molecular beams, one of them RPBE), the mean absolute error was 0.41 eV (46% of the mean size) in rev-vdW-DF2, 0.50 (55%) in r²SCAN+rVV10, 0.35 (39%) in optB88-vdW and 0.16 (18%) in RPBE. On average rev-vdW-DF2 put the 7 from the gas 0.56 eV (77%) too low, the 5 splittings on the surface 0.29 eV (31%) too low and the 3 recombinations 0.28 eV (22%) too high. In rev-vdW-DF2, 29 differences between them of over 0.2 eV (0.87 on average) were 58% off, and 86% had the right sign. So rev-vdW-DF2 missed our pass mark (0.2 eV and 25%, with differences under 50% off and 85% right in sign). RPBE met it. Trends between faces are barely tested. No measured case had a halogen, a precursor or a large ligand, or was on Mo or a silicide."], "members": [{"member": "Al₃Ta(110)", "rev-vdW-DF2": 1.68, "r²SCAN+rVV10": 1.74, "optB88-vdW": 1.75, "RPBE": 1.79}, {"member": "Cu(111)", "rev-vdW-DF2": 1.69, "r²SCAN+rVV10": 1.65, "optB88-vdW": 1.72, "RPBE": 1.86}, {"member": "Ni₂Al₃(10-11)", "rev-vdW-DF2": 1.56, "r²SCAN+rVV10": 1.55, "optB88-vdW": 1.56, "RPBE": 1.67}], "agreement": {"margin": 0.05, "all methods but RPBE": {"on_each_member's_sign": {"agree": 3, "disagree": 0}, "on_each_pair's_order": {"agree": 2, "disagree": 0, "too_close_to_tell": 1}}, "all methods": {"on_each_member's_sign": {"agree": 3, "disagree": 0}, "on_each_pair's_order": {"agree": 2, "disagree": 1}}, "r²SCAN+rVV10 against rev-vdW-DF2": {"on_each_member's_sign": {"agree": 3, "disagree": 0}, "on_each_pair's_order": {"agree": 2, "disagree": 0, "too_close_to_tell": 1}, "mean_difference": 0.00333, "mean_absolute_difference_as_percent_of_the_mean_size": 2.2, "mean_absolute_difference_in_changes_between_members_as_percent_of_their_mean_size": 76.9}, "optB88-vdW against rev-vdW-DF2": {"on_each_member's_sign": {"agree": 3, "disagree": 0}, "on_each_pair's_order": {"agree": 2, "disagree": 0, "too_close_to_tell": 1}, "mean_difference": 0.0333, "mean_absolute_difference_as_percent_of_the_mean_size": 2.0, "mean_absolute_difference_in_changes_between_members_as_percent_of_their_mean_size": 53.8}, "RPBE against rev-vdW-DF2": {"on_each_member's_sign": {"agree": 3, "disagree": 0}, "on_each_pair's_order": {"agree": 2, "disagree": 0, "too_close_to_tell": 1}, "mean_difference": 0.13, "mean_absolute_difference_as_percent_of_the_mean_size": 7.9, "mean_absolute_difference_in_changes_between_members_as_percent_of_their_mean_size": 46.2}}}]}